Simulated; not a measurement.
{"material": "amorphous Sb₂₉Ge₂₁In₁₀Se₄₀", "family": "infrared chalcogenide glasses", "design": {"base": "Se", "second": "Ge", "second_percent": 21, "third": "In", "third_percent": 10, "fourth": "Sb", "fourth_percent": 29}, "nominal_atomic_percent": {"Ge": 21.0, "In": 10.0, "Sb": 29.0, "Se": 40.0}, "method": "One cell of this glass, which learned potentials quenched from the melt and DFT then relaxed. One cell's values scatter about the glass's. The melts were cooled under a load, which was chosen to bring six trial glasses near their measured densities. So fast a quench leaves more disorder than a real glass has, and the composition may really crystallise or unmix. VASP then calculated the cells in r²SCAN+rVV10 at one k-point, without spin. A cell counts as relaxed if no force is over 0.15 eV/Å. A learned potential proposes how the ions follow a strain or a field, and directions in which it slides are pinned. That can leave one cell's modulus a fifth too high. The moduli are Voigt's averages, an upper bound. Neighbours are counted within 0.4 Å of the sum of their covalent radii but not across four-membered rings, and their means are over the atoms. The mean bond length averages each kind of bond's median. The formation energy is from the elements' crystals and molecules, whose runs had their own cutoff and k-meshes, with no correction. The electrons' responses are plain r²SCAN's. The spectrum is of independent electrons on a finer mesh, with the empty bands raised by HSE06's shift. Tauc's line is fitted where α is 100,000 to 400,000 per cm. The index is at 1550 nm, from that spectrum alone. The index leaves out the defects' absorption, below the Tauc gap or under 0.25 eV in r²SCAN. A nearly gapless cell's index can be a fifth from the others'.", "check_against_measurements": {"summary": "Against measurements on chalcogenide films and glasses, this method's mean error, and its root-mean-square error in a change, were: density 3% low and 4% (32 cases, and 1 with no value); Young's modulus 14% low and 20% (32 cases); index 7% high and 11% (18 cases); dielectric constant κ 4% high and 24% (8 cases, and 2 with no value); Tauc gap 22% low and 29% (27 cases). Over amorphous materials of all sorts, they were 1% high and 2% for 50 bond lengths, and 1% high and 13% for 53 coordination numbers. Between like materials the Tauc gap did no better than predicting no change. There were too few cases to judge dielectric constant κ. No formation energy or thermal conductivity was compared.", "properties": {"density": {"bar": "met", "least_change_taken_as_resolved": "10%"}, "Young's modulus": {"bar": "missed, with an error in a change of 20%, against a bar of 13% and 44% for predicting no change", "least_change_taken_as_resolved": "22%"}, "refractive index": {"bar": "missed, with an error in a change of 11%, against a bar of 3.5% and 22% for predicting no change", "least_change_taken_as_resolved": "13%"}, "mean bond length": {"bar": "missed, with an error in a change of 2.7% among films, against a bar of 2% and 22% for predicting no change", "least_change_taken_as_resolved": "4%"}, "mean coordination number": {"bar": "missed, with an error in a change of 13% (15% among films), against a bar of 10% and 69% for predicting no change", "least_change_taken_as_resolved": "17%"}}, "failed": {"Tauc gap, between like materials": "an error in a change of 29%, against a bar of 9% and 24% for predicting no change"}}, "atoms_in_the_cell": {"Ge": 21, "In": 10, "Sb": 28, "Se": 39}, "density_g_per_cm3": 5.357, "youngs_modulus_gpa": 29.795, "mean_coordination": 3.122, "mean_bond_length_angstrom": 2.649, "formation_energy_ev_per_atom": -0.137, "bulk_modulus_gpa": 25.247, "shear_modulus_gpa": 11.431, "failures": [], "structure_from_the_learned_potential": {"cubic_cell_side_angstrom": 14.134, "positions_angstrom": {"Ge": [[0.392, 8.736, 13.94], [5.964, 2.395, 7.459], [2.836, 5.747, 13.113], [8.379, 1.727, 7.171], [4.59, 9.429, 0.488], [5.634, 12.452, 13.341], [11.913, 1.62, 11.433], [6.349, 6.37, 10.243], [12.491, 14.068, 13.289], [3.624, 7.888, 2.159], [1.747, 11.66, 6.537], [8.69, 0.011, 13.239], [12.321, 9.851, 0.401], [2.121, 0.79, 12.583], [12.108, 6.028, 6.679], [5.43, 4.143, 10.845], [1.964, 12.807, 8.711], [10.756, 9.176, 9.03], [6.439, 5.742, 3.237], [8.028, 0.423, 3.276], [9.6, 1.376, 4.933]], "In": [[6.323, 6.29, 13.651], [8.967, 10.048, 12.558], [7.506, 10.514, 2.888], [1.309, 2.64, 10.743], [11.006, 12.213, 3.286], [1.861, 8.394, 7.077], [5.92, 12.586, 8.333], [13.915, 10.703, 11.127], [1.566, 10.548, 3.3], [14.006, 7.071, 10.169]], "Sb": [[4.61, 0.319, 6.384], [9.441, 12.072, 6.892], [12.066, 1.048, 8.791], [6.342, 2.106, 2.074], [10.714, 3.57, 3.901], [10.033, 3.144, 8.688], [12.563, 4.957, 9.064], [1.404, 3.33, 1.391], [4.712, 4.392, 6.11], [3.841, 11.346, 9.868], [10.607, 5.228, 11.784], [14.02, 1.194, 2.505], [10.309, 8.039, 0.969], [3.688, 11.723, 1.592], [4.042, 0.69, 3.354], [11.369, 8.022, 3.655], [8.062, 6.302, 8.17], [13.323, 2.931, 4.833], [9.696, 3.5, 1.171], [9.387, 2.569, 11.535], [5.08, 11.202, 4.121], [14.122, 5.79, 4.897], [11.686, 5.475, 0.35], [9.866, 5.971, 5.213], [4.365, 7.99, 12.353], [0.125, 2.85, 8.154], [8.108, 8.889, 9.489], [5.715, 7.058, 6.799]], "Se": [[2.488, 2.742, 3.777], [11.657, 1.017, 1.19], [0.415, 6.598, 12.776], [7.652, 12.519, 11.707], [3.763, 10.302, 7.113], [1.718, 10.342, 12.905], [5.983, 3.771, 13.087], [6.832, 3.802, 4.563], [1.783, 5.825, 6.822], [8.367, 13.863, 8.562], [3.586, 8.773, 4.346], [8.326, 6.697, 11.818], [3.922, 13.433, 11.776], [1.168, 7.925, 1.941], [11.983, 8.405, 7.12], [8.128, 5.797, 1.561], [9.766, 10.042, 4.343], [13.176, 11.309, 2.151], [1.66, 13.03, 4.661], [6.944, 7.63, 4.534], [2.539, 0.87, 8.06], [1.481, 8.971, 9.609], [11.142, 11.509, 8.799], [13.346, 3.326, 12.326], [8.855, 12.767, 1.796], [0.25, 9.958, 5.682], [11.999, 8.725, 11.081], [6.937, 13.274, 4.94], [4.278, 5.567, 2.242], [5.743, 1.994, 9.809], [6.988, 9.179, 0.694], [11.747, 11.695, 12.899], [0.111, 13.09, 10.144], [3.255, 1.88, 0.307], [7.416, 10.389, 7.366], [0.611, 13.647, 13.973], [6.408, 0.629, 13.897], [11.492, 14.03, 5.132], [2.983, 4.797, 10.755]]}}, "structure_relaxed_by_dft": {"cubic_cell_side_angstrom": 14.162, "positions_angstrom": {"Ge": [[0.559, 8.676, 13.97], [6.111, 2.2, 7.581], [3.014, 5.612, 12.89], [8.512, 1.715, 7.045], [4.696, 10.15, 0.03], [5.568, 12.468, 13.226], [12.05, 2.074, 11.421], [6.443, 6.261, 10.726], [12.22, 0.38, 13.206], [3.709, 8.249, 1.859], [1.593, 11.668, 6.643], [8.757, 14.034, 12.043], [12.528, 9.815, 0.175], [1.975, 0.568, 12.522], [12.198, 6.05, 6.91], [5.58, 3.971, 11.092], [1.797, 12.597, 8.941], [10.781, 9.222, 9.11], [6.418, 5.744, 3.34], [8.054, 0.298, 3.29], [9.675, 1.359, 4.801]], "In": [[6.171, 6.269, 14.113], [9.129, 9.9, 12.875], [7.568, 10.671, 2.813], [1.434, 2.412, 10.663], [11.048, 12.049, 3.395], [1.937, 8.277, 6.835], [6.055, 12.695, 8.912], [13.563, 11.314, 12.174], [1.506, 10.721, 3.332], [14.098, 7.299, 10.264]], "Sb": [[4.681, 0.076, 6.695], [9.443, 12.069, 6.848], [12.143, 1.326, 8.751], [6.293, 1.771, 1.91], [10.597, 3.681, 3.843], [10.004, 3.359, 8.455], [12.85, 5.025, 9.255], [1.423, 3.406, 1.112], [4.706, 4.088, 6.319], [3.78, 11.028, 9.792], [10.672, 5.694, 11.682], [14.142, 1.49, 2.63], [10.63, 7.992, 1.04], [3.703, 12.073, 1.845], [4.014, 0.549, 3.48], [11.205, 7.861, 3.804], [7.788, 6.468, 8.476], [13.16, 2.995, 4.882], [9.779, 3.271, 0.682], [9.566, 3.03, 11.8], [5.17, 11.215, 4.2], [13.742, 5.868, 4.693], [11.762, 5.406, 0.214], [9.827, 5.163, 6.142], [4.647, 7.772, 12.134], [0.3, 2.944, 8.13], [8.083, 9.106, 9.61], [5.424, 6.905, 6.926]], "Se": [[2.41, 2.7, 3.58], [11.56, 1.269, 1.194], [0.6, 6.575, 12.775], [7.345, 12.041, 11.421], [3.752, 10.448, 7.095], [1.825, 10.255, 12.748], [6.012, 3.69, 13.375], [6.522, 3.629, 4.483], [1.89, 5.867, 5.872], [8.665, 13.949, 8.545], [3.677, 8.934, 4.188], [8.302, 6.831, 12.252], [3.854, 13.43, 11.688], [1.259, 8.026, 2.0], [11.855, 8.421, 7.137], [8.124, 5.84, 1.76], [9.679, 9.939, 4.379], [13.195, 11.264, 2.096], [1.475, 13.128, 4.825], [6.894, 7.471, 4.866], [2.596, 0.623, 8.31], [1.948, 8.548, 9.389], [11.188, 11.511, 8.697], [13.771, 3.45, 12.402], [9.016, 12.782, 1.823], [0.216, 9.93, 5.673], [12.147, 8.96, 11.09], [7.01, 13.284, 5.067], [4.35, 5.796, 2.127], [6.071, 1.898, 9.964], [6.99, 9.344, 0.643], [10.807, 12.65, 12.75], [14.052, 13.1, 10.212], [3.115, 1.701, 0.143], [7.334, 10.492, 7.523], [0.202, 13.572, 13.834], [6.734, 0.416, 13.759], [11.513, 13.988, 5.149], [3.202, 4.511, 10.595]]}}, "run_times": ["melt and quench on a learned NEP in LAMMPS, and an anneal on PET-MAD-S 1.6, 6 runs (98 to 102 atoms): 1,141 to 1,363 s each on 4 vCPUs (AMD EPYC).", "r²SCAN+rVV10 relaxation in VASP, 6 runs (98 to 102 atoms): 619 to 1,819 s each on 16 vCPUs (AMD EPYC).", "r²SCAN response to a field in VASP, 2 runs (98 to 102 atoms): 1,917 to 2,310 s each on 16 vCPUs (AMD EPYC, Intel Xeon).", "r²SCAN+rVV10 force constants in VASP, 2 runs (98 to 102 atoms): 474 to 492 s each on 16 vCPUs (AMD EPYC, Intel Xeon).", "r²SCAN+rVV10 elastic constants in VASP, 6 runs (98 to 102 atoms): 687 to 2,176 s each on 16 vCPUs (AMD EPYC, Intel Xeon).", "HSE06 levels in VASP, 4 runs (98 to 102 atoms): 175 to 213 s each on 16 vCPUs (AMD EPYC, Intel Xeon).", "r²SCAN optical spectrum in VASP, 4 runs (98 to 102 atoms): 397 to 665 s each on 16 vCPUs (AMD EPYC).", "r²SCAN response to a field in VASP, with no result, 2 runs: 85 to 129 s each on 16 vCPUs (AMD EPYC)."]}